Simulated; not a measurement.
{"formula": "Li4GeO4", "space_group": "Cmcm", "property": "infrared spectrum", "method": {"name": "r²SCAN, from the harmonic vibrations at Γ and the Born charges", "program": "dft", "known_error": "In our tests of r²SCAN on 200 measured infrared and Raman lines of 41 crystals, half of the frequencies were within 1.6% and nine in ten within 7%, soft ones worst, but no intensity was compared with a measurement."}, "notes": ["By symmetry, the optical modes are 8Ag + 8B1g + 5B2g + 6B3g, seen in Raman spectra alone; 6B1u + 8B2u + 6B3u, seen in infrared spectra alone; and 4Au, seen in neither.", "Only a few kinds of bond are examined in naming a mode's motion, so it may also stretch others.", "The lines are at their harmonic, transverse frequencies. Stability away from Γ wasn't calculated. Intensities are areas, averaged over directions and for a mole of the formula as it's written. A relative one has the largest as 100, and is null where symmetry forbids the line. Brackets give the direction of the field that is absorbed. Only the main shares of the kinetic energy are given.", "The remaining notes are on the crystal's structure and ground state.", "The gap in r²SCAN is typically 20 to 30% too narrow, by our tests."], "caution": "Some of these results are doubtful; see the notes after them.", "structure": {"cell": {"a": 7.754, "b": 7.307, "c": 6.038}, "sites": [["Li", "8e", 0.1612, 0, 0], ["Li", "8g", 0.1474, 0.2721, 0.25], ["Ge", "4c", 0, 0.6601, 0.25], ["O", "8f", 0, 0.2042, 0.5067], ["O", "8g", 0.1951, 0.5366, 0.25]], "relaxed_in": "r²SCAN", "starting_structure": "a measured one from the Crystallography Open Database"}, "values": {"infrared_active_lines": 20, "strongest_line_cm-1": 432, "its_intensity_km_per_mol": 680, "total_intensity_km_per_mol": 4356, "highest_polar_longitudinal_frequency_cm-1": 843, "lines": [{"frequency_cm-1": 112, "symmetry": "B1g", "relative_intensity": null, "raman_active": true, "kinetic_energy": "O 77%, Li 22%", "motion": "turns GeO₄ groups"}, {"frequency_cm-1": 137, "symmetry": "B3g", "relative_intensity": null, "raman_active": true, "kinetic_energy": "Ge 60%, O 32%", "motion": "shifts GeO₄ groups"}, {"frequency_cm-1": 177, "symmetry": "Ag", "relative_intensity": null, "raman_active": true, "kinetic_energy": "Ge 73%, O 25%", "motion": "shifts GeO₄ groups"}, {"frequency_cm-1": 188, "symmetry": "B1g", "relative_intensity": null, "raman_active": true, "kinetic_energy": "Ge 70%, O 23%", "motion": "shifts GeO₄ groups"}, {"frequency_cm-1": 206, "symmetry": "B2g", "relative_intensity": null, "raman_active": true, "kinetic_energy": "O 79%, Li 21%", "motion": "turns GeO₄ groups"}, {"frequency_cm-1": 260, "symmetry": "B1u (∥ c)", "relative_intensity": 0, "raman_active": false, "kinetic_energy": "O 85%, Li 15%", "motion": "turns GeO₄ groups"}, {"frequency_cm-1": 261, "symmetry": "B3u (∥ a)", "relative_intensity": 15, "raman_active": false, "kinetic_energy": "O 59%, Li 37%"}, {"frequency_cm-1": 274, "symmetry": "B1g", "relative_intensity": null, "raman_active": true, "kinetic_energy": "Li 78%, O 22%"}, {"frequency_cm-1": 285, "symmetry": "B2g", "relative_intensity": null, "raman_active": true, "kinetic_energy": "Li 92%"}, {"frequency_cm-1": 287, "symmetry": "Au", "relative_intensity": null, "raman_active": false, "kinetic_energy": "O 71%, Li 29%"}, {"frequency_cm-1": 299, "symmetry": "Ag", "relative_intensity": null, "raman_active": true, "kinetic_energy": "O 79%, Li 19%", "motion": "bends GeO₄ groups"}, {"frequency_cm-1": 301, "symmetry": "B3g", "relative_intensity": null, "raman_active": true, "kinetic_energy": "O 71%, Li 16%", "motion": "turns GeO₄ groups"}, {"frequency_cm-1": 308, "symmetry": "B1u (∥ c)", "relative_intensity": 2, "raman_active": false, "kinetic_energy": "O 38%, Ge 36%, Li 26%", "motion": "bends GeO₄ groups"}, {"frequency_cm-1": 320, "symmetry": "Au", "relative_intensity": null, "raman_active": false, "kinetic_energy": "Li 85%, O 15%"}, {"frequency_cm-1": 326, "symmetry": "B2u (∥ b)", "relative_intensity": 4, "raman_active": false, "kinetic_energy": "Ge 39%, O 36%, Li 24%", "motion": "bends GeO₄ groups"}, {"frequency_cm-1": 346, "symmetry": "B3u (∥ a)", "relative_intensity": 33, "raman_active": false, "kinetic_energy": "Li 58%, O 42%"}, {"frequency_cm-1": 355, "symmetry": "B2u (∥ b)", "relative_intensity": 25, "raman_active": false, "kinetic_energy": "O 83%, Li 17%", "motion": "bends GeO₄ groups"}, {"frequency_cm-1": 369, "symmetry": "B3u (∥ a)", "relative_intensity": 0, "raman_active": false, "kinetic_energy": "O 36%, Li 35%, Ge 29%"}, {"frequency_cm-1": 369, "symmetry": "B2g", "relative_intensity": null, "raman_active": true, "kinetic_energy": "O 81%, Li 19%", "motion": "bends GeO₄ groups"}, {"frequency_cm-1": 379, "symmetry": "B3g", "relative_intensity": null, "raman_active": true, "kinetic_energy": "O 58%, Li 39%"}, {"frequency_cm-1": 390, "symmetry": "B1g", "relative_intensity": null, "raman_active": true, "kinetic_energy": "Li 79%, O 20%"}, {"frequency_cm-1": 393, "symmetry": "B1u (∥ c)", "relative_intensity": 85, "raman_active": false, "kinetic_energy": "Li 79%, O 21%"}, {"frequency_cm-1": 399, "symmetry": "Au", "relative_intensity": null, "raman_active": false, "kinetic_energy": "O 65%, Li 35%", "motion": "turns GeO₄ groups"}, {"frequency_cm-1": 407, "symmetry": "Ag", "relative_intensity": null, "raman_active": true, "kinetic_energy": "O 54%, Li 43%"}, {"frequency_cm-1": 432, "symmetry": "B2u (∥ b)", "relative_intensity": 100, "raman_active": false, "kinetic_energy": "Li 59%, O 41%"}, {"frequency_cm-1": 446, "symmetry": "B3u (∥ a)", "relative_intensity": 72, "raman_active": false, "kinetic_energy": "Li 60%, O 39%"}, {"frequency_cm-1": 448, "symmetry": "B1g", "relative_intensity": null, "raman_active": true, "kinetic_energy": "Li 55%, O 41%"}, {"frequency_cm-1": 453, "symmetry": "Ag", "relative_intensity": null, "raman_active": true, "kinetic_energy": "Li 51%, O 47%"}, {"frequency_cm-1": 468, "symmetry": "B2u (∥ b)", "relative_intensity": 11, "raman_active": false, "kinetic_energy": "Li 91%"}, {"frequency_cm-1": 477, "symmetry": "B1u (∥ c)", "relative_intensity": 19, "raman_active": false, "kinetic_energy": "Li 84%"}, {"frequency_cm-1": 496, "symmetry": "B2g", "relative_intensity": null, "raman_active": true, "kinetic_energy": "Li 82%, O 18%"}, {"frequency_cm-1": 497, "symmetry": "Au", "relative_intensity": null, "raman_active": false, "kinetic_energy": "Li 51%, O 49%"}, {"frequency_cm-1": 500, "symmetry": "B3u (∥ a)", "relative_intensity": 37, "raman_active": false, "kinetic_energy": "Li 92%"}, {"frequency_cm-1": 503, "symmetry": "B3g", "relative_intensity": null, "raman_active": true, "kinetic_energy": "Li 87%"}, {"frequency_cm-1": 503, "symmetry": "Ag", "relative_intensity": null, "raman_active": true, "kinetic_energy": "Li 87%"}, {"frequency_cm-1": 507, "symmetry": "B1g", "relative_intensity": null, "raman_active": true, "kinetic_energy": "Li 64%, O 31%"}, {"frequency_cm-1": 547, "symmetry": "B2g", "relative_intensity": null, "raman_active": true, "kinetic_energy": "Li 85%"}, {"frequency_cm-1": 562, "symmetry": "B1u (∥ c)", "relative_intensity": 40, "raman_active": false, "kinetic_energy": "Li 79%, O 19%"}, {"frequency_cm-1": 568, "symmetry": "B2u (∥ b)", "relative_intensity": 3, "raman_active": false, "kinetic_energy": "Li 83%, O 16%"}, {"frequency_cm-1": 575, "symmetry": "B3g", "relative_intensity": null, "raman_active": true, "kinetic_energy": "Li 50%, O 47%"}, {"frequency_cm-1": 577, "symmetry": "Ag", "relative_intensity": null, "raman_active": true, "kinetic_energy": "Li 94%"}, {"frequency_cm-1": 586, "symmetry": "B1g", "relative_intensity": null, "raman_active": true, "kinetic_energy": "Li 94%"}, {"frequency_cm-1": 604, "symmetry": "B2u (∥ b)", "relative_intensity": 8, "raman_active": false, "kinetic_energy": "Li 94%"}, {"frequency_cm-1": 689, "symmetry": "B1u (∥ c)", "relative_intensity": 70, "raman_active": false, "kinetic_energy": "O 83%, Ge 16%", "motion": "stretches Ge–O antisymmetrically"}, {"frequency_cm-1": 691, "symmetry": "Ag", "relative_intensity": null, "raman_active": true, "kinetic_energy": "O 85%", "motion": "stretches Ge–O antisymmetrically"}, {"frequency_cm-1": 714, "symmetry": "B3g", "relative_intensity": null, "raman_active": true, "kinetic_energy": "O 80%, Ge 19%", "motion": "stretches Ge–O antisymmetrically"}, {"frequency_cm-1": 727, "symmetry": "B2u (∥ b)", "relative_intensity": 51, "raman_active": false, "kinetic_energy": "O 84%", "motion": "stretches Ge–O antisymmetrically"}, {"frequency_cm-1": 728, "symmetry": "B1g", "relative_intensity": null, "raman_active": true, "kinetic_energy": "O 83%, Ge 16%", "motion": "stretches Ge–O antisymmetrically"}, {"frequency_cm-1": 744, "symmetry": "B3u (∥ a)", "relative_intensity": 65, "raman_active": false, "kinetic_energy": "O 80%, Ge 18%", "motion": "stretches Ge–O antisymmetrically"}, {"frequency_cm-1": 759, "symmetry": "Ag", "relative_intensity": null, "raman_active": true, "kinetic_energy": "O 97%", "motion": "stretches Ge–O symmetrically"}, {"frequency_cm-1": 764, "symmetry": "B2u (∥ b)", "relative_intensity": 1, "raman_active": false, "kinetic_energy": "O 86%", "motion": "stretches Ge–O symmetrically"}]}, "ground_state": {"method": "r²SCAN", "program": "dft", "energy_above_hull_meV_per_atom": 0, "magnetic_order": "none"}, "notes_on_the_results": {"notes": ["The second strongest line, at 393 cm⁻¹, is 85% as strong as the strongest, so a small error could make them change places.", "The Born charges, as means over directions and each element's atoms, are 1.02 for Li, 2.85 for Ge and −1.73 for O. A line's dipole needn't follow from the mean Born charges, since their principal values run from −2.20 to −1.47 for O.", "The remaining notes are on the crystal's structure and ground state.", "Learned potentials relaxed some other structures of this formula and put them higher, and DFT didn't calculate them, so one may still be lower."]}, "run_times": {"this_property": ["r²SCAN DFPT Γ-point phonons, permittivity and Born charges with their ground state (18 atoms, 60 k-points, further k-points of its own for the field's response): 24 s on 16 vCPUs (AMD EPYC)."]}}